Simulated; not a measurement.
{"formula": "Ba2GeAs2", "space_group": "P2_1/c", "property": "surface energy and band edges", "of": {"face": "(1 1 -1)", "termination": "As, with Ba at 0.38 Å beneath it as cut"}, "method": {"name": "r²SCAN+rVV10 on a slab, with HSE06 for the band edges that are marked so", "program": "dft", "known_error": "In our tests on ten faces, ionisation energies were on average 0.4 eV off in HSE06 and 0.8 in r²SCAN, and up to 1.1 and 1.7 too low (MgO), and seven faces' affinities 0.3 and 0.4 eV off on average, and up to 0.9 and 1.2; the surface energy is untested."}, "notes": ["The cut isn't flat, but goes round some atoms.", "The cut breaks 13.8 Ba–As (3.31 to 3.65 Å) bonds per nm², for the two new faces together.", "The slab is bare and stoichiometric. A learned potential (PET-OMat) chose its cut and starting positions, from which r²SCAN+rVV10 relaxed it, with its middle held. A reconstruction may have been missed."], "caution": "The crystal's structure or ground state is in some doubt; see the notes after the results.", "structure": {"cell": {"a": 8.743, "b": 9.69, "c": 7.662, "beta": 106.04}, "sites": [["Ba", "4e", 0.0034, 0.1418, 0.2577], ["Ba", "4e", 0.4824, 0.6625, 0.1022], ["Ge", "4e", 0.3604, 0.0318, 0.9756], ["As", "4e", 0.2363, 0.6003, 0.6637], ["As", "4e", 0.2436, 0.099, 0.6671]], "relaxed_in": "r²SCAN+rVV10", "starting_structure": "a calculated one from the Materials Project", "slab": {"atoms": 60, "thickness_A": 16.2, "surface_cell": {"a": 9.91, "b": 12.35, "gamma": 109.2}}}, "values": {"surface_energy_J_per_m2": 0.62, "ionisation_energy_eV": 3.09, "electron_affinity_eV": 2.42, "ionisation_energy_hse06_eV": 3.2, "electron_affinity_hse06_eV": 2.28, "gap_at_face_eV": 0.68, "tensile_surface_stress_averaged_over_directions_N_per_m": 0.4, "outer_atoms_move_out_from_slab_middle_A": {"As": -0.08}}, "ground_state": {"method": "r²SCAN+rVV10", "program": "dft", "energy_above_hull_meV_per_atom": 0, "magnetic_order": "none"}, "notes_on_the_results": {"notes": ["The remaining notes are on the crystal's structure and ground state.", "At its size, the gap in r²SCAN+rVV10 is typically 20 to 40% too narrow, by our tests, and can be under half the real one."]}, "run_times": {"this_property": ["The learned potential PET-OMat, first guess at the structure, which DFT may not use (20 atoms): 9 s on 4 vCPUs (AMD EPYC).", "The learned potential PET-OMat, screening and relaxations of candidate slabs, 3 runs (at most 128 atoms): from 50 s (1 face) to 8.1 min (14 faces) on 16 vCPUs (AMD EPYC), summing to 10 min.", "r²SCAN+rVV10 relaxation in a fixed cell, 6 runs (cell with vacuum): from 45 s (40 atoms, 9 k-points, 5 steps) to 78 s (60 atoms, 6 k-points, 6 steps) on 16 vCPUs (AMD EPYC), summing to 6.1 min.", "r²SCAN+rVV10 single point, 12 runs: from 12 s (20 atoms, 60 k-points) to 93 s (60 atoms, 16 k-points, cell with vacuum) on 16 vCPUs (AMD EPYC), summing to 7.3 min.", "r²SCAN+rVV10 single point with band energies, 4 runs: from 11 s (20 atoms, 36 k-points, bands at 1 k-point) to 3.2 min (60 atoms, 16 k-points, bands at 20 k-points, cell with vacuum) on 16 vCPUs (AMD EPYC), summing to 8.1 min.", "r²SCAN+rVV10 single point with band energies (20 atoms, 24 k-points, bands at 1 k-point): 20 s on 4 vCPUs (AMD EPYC).", "HSE06 single point with band energies (20 atoms, 24 k-points, bands at 2 k-points): 41 s on 32 vCPUs (AMD EPYC).", "HSE06 single point, 3 runs (40 atoms, cell with vacuum): from 2.0 min to 3.5 min (both of those: 4 k-points) on 16 vCPUs (AMD EPYC), summing to 8.1 min.", "Together these used 11 vCPU-hours.", "These runs were for 3 cuts of its faces together."]}}